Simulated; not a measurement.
{"formula": "Cs3Rb2Cl3F2", "space_group": "I4/mmm", "property": "band gap", "method": {"name": "HSE06, without phonons or spin–orbit coupling, but for the values that name the coupling", "program": "dft"}, "notes": ["Coordinates of k are in the reciprocal axes of the conventional cell."], "structure": {"cell": {"a": 5.037, "c": 27.771}, "sites": [["Cs", "2a", 0, 0, 0], ["Cs", "4e", 0, 0, 0.3787], ["Rb", "4d", 0, 0.5, 0.25], ["Cl", "2b", 0, 0, 0.5], ["Cl", "4e", 0, 0, 0.1332], ["F", "4e", 0, 0, 0.2802]], "relaxed_in": "r²SCAN+rVV10", "starting_structure": "a calculated one from the Alexandria database"}, "values": {"band_gap_eV": 5.88, "gap_type": "direct", "valence_top_at": "Γ", "conduction_bottom_at": "Γ", "least_direct_gap_eV": 5.88, "band_gap_with_spin_orbit_eV": 5.82}, "ground_state": {"method": "r²SCAN+rVV10", "program": "dft", "energy_above_hull_meV_per_atom": 76, "band_gap_eV": 5.08, "magnetic_order": "none"}, "notes_on_the_results": {"notes": ["The valence bands are as high at the zone-boundary point k = (0, 0, 1), to within 0.01 eV.", "The gap with spin–orbit coupling is HSE06's, less the 0.06 eV that the coupling takes from the gap in r²SCAN on this structure."], "on_the_method": {"known_error": "In our tests on ten ionic halides to which it gave 4 to 6 eV, HSE06 was 1.1 to 2.6 eV narrower than the measured band gap."}}, "run_times": {"this_property": ["HSE06 single point with band energies (10 atoms, 25 k-points, bands at 4 k-points): 13 s on 16 vCPUs (Intel Xeon).", "r²SCAN single point, 2 runs (10 atoms): 5 s (25 k-points) and 15 s (128 k-points) on 4 vCPUs (Intel Xeon).", "r²SCAN single point with band energies, 2 runs (10 atoms, 25 k-points): 12 s (bands at 11 k-points) and 14 s (bands at 31 k-points) on 4 vCPUs (Intel Xeon).", "r²SCAN+SOC single point with band energies (10 atoms, 25 k-points, with a search for the band edges over many further k-points): 13 s on 16 vCPUs (Intel Xeon).", "Together these used 10 vCPU-minutes.", "Of these, the runs added for a study of the band edges with spin–orbit coupling (methods run: r²SCAN, r²SCAN+SOC) used 6.5 vCPU-minutes.", "A calculation may also rest on runs that weren't added for it."]}}